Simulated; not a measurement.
{"formula": "Hg2P2O7·2H2O", "space_group": "P-1", "property": "point defect", "of": {"defect": "In on Hg's site", "site": ["Hg", "2i", 0.2571, 0.6398, 0.255]}, "method": {"name": "HSE06 supercell at one k-point, with the atoms held where r²SCAN left them after a search in PBEsol, and corrected for its size", "program": "VASP 6.6.1, with our DFT code for the band gap and the permittivities, and pydefect 0.10.1 for the correction"}, "notes": ["Charges from +1 to −1 were calculated, in a supercell of 102 atoms whose images lie 10.4 Å apart. There, at one mean-value k-point, away from Γ, VASP relaxed twelve defect structures with PBEsol, and then, with r²SCAN, the best at each charge that the defect held. A relaxation stops, often at its first step in the second functional, once it is predicted to gain under 4 meV more in the first or 8 meV in the second, and that gain is counted. One that runs out of steps may have up to 50 meV left. The size correction (after Kumagai and Oba) uses a static permittivity of 7.5 to 12.1 by axis. Of two sites it is on the one that is lowest at a charge of +1, by 0.02 eV in PBEsol. Its other charges were started only there, and on another site its levels may differ.", "Only the nearest neighbours are listed, so longer bonds may be left out.", "The remaining notes are on the crystal's structure and ground state.", "The gap in r²SCAN is typically 20 to 30% too narrow, by our tests."], "caution": "Some of these results are doubtful; see the notes after them.", "values": {"host_band_gap_eV": 3.77, "stable_charges": [1, 0], "further_charges_may_be_stable": true, "transition_levels": [{"charges": "+1/0", "above_valence_band_eV": null, "below_conduction_band_eV": null}]}, "structure": {"cell": {"a": 6.949, "b": 7.444, "c": 7.968, "alpha": 84.65, "beta": 75.13, "gamma": 72.69}, "sites": [["Hg", "2i", 0.1938, 0.2275, 0.0246], ["Hg", "2i", 0.2571, 0.6398, 0.255], ["H", "2i", 0.1737, 0.279, 0.5143], ["H", "2i", 0.189, 0.1088, 0.6444], ["H", "2i", 0.2051, 0.0384, 0.3721], ["H", "2i", 0.4246, 0.9646, 0.2493], ["P", "2i", 0.2244, 0.5351, 0.6875], ["P", "2i", 0.3306, 0.7965, 0.86], ["O", "2i", 0.0072, 0.4321, 0.2269], ["O", "2i", 0.1171, 0.1725, 0.555], ["O", "2i", 0.1622, 0.7646, 0.018], ["O", "2i", 0.2718, 0.4866, 0.4975], ["O", "2i", 0.2746, 0.7331, 0.694], ["O", "2i", 0.2783, 0.9738, 0.2605], ["O", "2i", 0.3109, 0.0068, 0.8211], ["O", "2i", 0.3613, 0.3874, 0.7841], ["O", "2i", 0.4526, 0.315, 0.1316]], "relaxed_in": "r²SCAN", "starting_structure": "a measured one from the Crystallography Open Database"}, "ground_state": {"method": "r²SCAN", "program": "our DFT code", "energy_above_hull_meV_per_atom": 5, "magnetic_order": "none"}, "notes_on_the_results": {"notes": ["VASP then ran HSE06 on two of the defect's structures and on the perfect cell, with the atoms held. Those are the states that were stable in r²SCAN or might become so, and the hybrid hasn't tested any other charge. The valence-band top is the perfect cell's highest level, moved by r²SCAN's step from its k-point to the true top, and the gap of 3.8 eV is HSE06's by our DFT code. These values leave out spin–orbit coupling, which narrows the ground state's gap by 0.03 eV.", "As the Fermi level rises through the gap, the defect's charge goes from +1 to 0. (+1/0) isn't settled: at a charge of 0, the study in r²SCAN, with self-interaction taken out, traps its electron, and the hybrid binds it less than that study does, and by under 0.6 eV if at all, on a structure from that study. It isn't known whether the defect can turn negative.", "Counting from the valence-band top, the study from r²SCAN's energies, in the same gap, has (+1/0) at 3.06 eV. That study's energy at a charge of 0 isn't plain r²SCAN's, whose self-interaction tends to spread a carrier. The trapped electron's energy is taken from its orbital, as calculated in the same structure without that carrier.", "At a charge of +1, it has 6 O at 2.09 to 2.33 Å, where Hg had 5 O at 2.16 to 2.54 Å.", "With self-interaction taken out, the study in r²SCAN traps an electron 0.71 eV from the conduction-band bottom, at a charge of 0. Methods can differ by half an eV or more on such a carrier, even on one structure.", "At a charge of −1 the extra electrons spread widely from each of the search's usual starting structures that settled in PBEsol, whose conduction band lies too low. So four distorted starting structures were relaxed again at a k-point where that band lies 0.41 eV higher. The lowest structure that kept those electrons localised was relaxed in r²SCAN at the usual k-point, and kept them there too.", "These further numbers aren't settled. A state at a charge of 0 isn't counted, since a carrier is bound less than in r²SCAN with its self-interaction taken out. If it is counted, then by HSE06's own states, at +1 and 0, (+1/0) lies 0.10 eV below the conduction-band bottom.", "No starting structure put a second electron into the first one's distortion, so a state with two may lie lower than any here, which would deepen its level or add one.", "HSE06 often makes so wide a gap too narrow, by a few tenths of an eV or, in the widest, by over 2 eV, so levels may lie further from one edge or both than is given, and one just inside the true gap may be missed."], "on_the_method": {"known_error": "Twenty donors' levels were 0.13 eV from measured ones on average, but the eight deeper than 0.1 eV were 0.3 off and the worst 1.2."}}, "run_times": {"this_property": ["Our DFT code, r²SCAN single point, 2 runs (34 atoms): 8 s (36 k-points) and 19 s (120 k-points) on 16 vCPUs.", "Our DFT code, HSE06 single point with band energies (34 atoms, 36 k-points, bands at 1 k-point): 2.5 min on 32 vCPUs (AMD EPYC).", "Our DFT code, r²SCAN single point with band energies (34 atoms, 60 k-points, bands at 4 k-points): 10 s on 16 vCPUs (AMD EPYC).", "Our DFT code, r²SCAN DFPT Γ-point phonons, permittivity and Born charges with their ground state (34 atoms, 48 k-points, further k-points of its own for the field's response): 2.9 min on 16 vCPUs (AMD EPYC).", "pydefect, finite-size charge corrections, 21 runs: 2 to 4 s each on 4 vCPUs, summing to 56 s.", "Its runs, timed or not, include those on the perfect crystal, and the semilocal search for the defect's structures."]}}